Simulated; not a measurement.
{"formula": "CsNaPbO3", "space_group": "Cmcm", "property": "spin–orbit splittings at the band edges", "method": {"name": "r²SCAN with spin–orbit coupling", "program": "dft", "known_error": "In our tests on 11 semiconductors with no atom heavier than tellurium, r²SCAN's split-off energies were typically 5% under the measured ones (in Carrier and Wei, arXiv:cond-mat/0403409), while its gaps are usually too narrow, and its spin splittings have had only one test against measurement (Sakano et al., arXiv:1205.3005)."}, "notes": ["The bands, and so the gap, were made self-consistent with spin–orbit coupling, with no atom moved.", "The crystal has an inversion, which with time reversal keeps every level twofold, so no band's spins are split.", "The remaining notes are on the crystal's structure and ground state.", "The gap in r²SCAN is typically 20 to 30% too narrow, by our tests."], "structure": {"cell": {"a": 6.194, "b": 11.79, "c": 6.044}, "sites": [["Cs", "4c", 0, 0.2349, 0.25], ["Na", "4c", 0, 0.9257, 0.25], ["Pb", "4c", 0, 0.5587, 0.25], ["O", "4c", 0, 0.7312, 0.25], ["O", "8e", 0.2706, 0, 0]], "relaxed_in": "r²SCAN", "starting_structure": "a calculated one from the Alexandria database"}, "values": {"r²SCAN_gap_without_the_coupling_eV": 1.41, "r²SCAN_gap_with_the_coupling_eV": 1.39, "valence_top_at": "Γ", "conduction_bottom_at": "Γ", "valence_spin_splitting_meV": 0, "valence_spin_splitting_coefficient_α_eV_Å": 0, "conduction_spin_splitting_meV": 0, "conduction_spin_splitting_coefficient_α_eV_Å": 0}, "ground_state": {"method": "r²SCAN", "program": "dft", "energy_above_hull_meV_per_atom": 38, "magnetic_order": "none"}, "notes_on_the_results": {"notes": ["Without the coupling, neither edge is a threefold level that lies clear of the other bands, so no split-off energy is given."]}, "run_times": {"this_property": ["r²SCAN+SOC single point with band energies (12 atoms, 48 k-points, with a search for the band edges over many further k-points): 9 s on 16 vCPUs (Intel Xeon)."]}}